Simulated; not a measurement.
{"formula": "LaInF6", "space_group": "Fm-3m", "property": "band gap under pressure", "method": {"name": "r²SCAN, from cells of slightly less and more volume with the shape and atoms relaxed, at 0 K", "program": "dft", "known_error": "In our tests of r²SCAN on nine mostly stiff crystals without moments, the gap's dE/d ln V was on average 1.0 eV from the measured one and its dE/dP 7 meV per GPa, though a soft crystal's error per GPa can be many times that."}, "notes": ["The remaining notes are on the crystal's structure and ground state.", "The gap of a halide in r²SCAN is typically 25 to 35% too narrow, by our tests."], "caution": "Some of these results are doubtful; see the notes after them.", "structure": {"cell": {"a": 8.814}, "sites": [["La", "4a", 0, 0, 0], ["In", "4b", 0.5, 0.5, 0.5], ["F", "24e", 0.2644, 0, 0]], "relaxed_in": "r²SCAN", "starting_structure": "a calculated one from the Alexandria database"}, "values": {"gap_slope_with_pressure_meV_per_GPa": null, "gap_slope_with_log_volume_eV": null, "least_direct_gap_slope_with_log_volume_eV": -6.07, "hydrostatic_bulk_modulus_GPa": 75.5}, "ground_state": {"method": "r²SCAN", "program": "dft", "energy_above_hull_meV_per_atom": 93, "band_gap_eV": 6.92, "magnetic_order": "none"}, "notes_on_the_results": {"notes": ["With 2% less and more volume (steps of 0.02 in ln V), and the shape and atoms relaxed, the pressure changes by +1.58 and −1.44 GPa, which is a bulk modulus of 75.5 GPa.", "The r²SCAN gap changes by +44 meV when squeezed and by −55 meV when stretched. Those make no single slope. The squeezed side alone gives a dE/d ln V of −2.20 eV and the stretched side −2.73, and neither counts as a result.", "The least direct gap changes by +120 meV when squeezed and by −123 meV when stretched, so its dE/d ln V is −6.07 eV and its dE/dP is 80.3 meV per GPa."]}, "run_times": {"this_property": ["r²SCAN relaxation in a fixed cell, 3 runs (8 atoms, 6×6×6 k-mesh): from 8 s (1 step) to 13 s (3 steps) on 4 vCPUs (Intel Xeon), summing to 33 s.", "r²SCAN single point with band energies, 3 runs (8 atoms, 4×4×4 k-mesh, bands at 22 k-points): 6 to 9 s each on 4 vCPUs (AMD EPYC), summing to 21 s.", "Together these used 3.6 vCPU-minutes."]}}